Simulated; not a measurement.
{"formula": "MgFeRhO4", "space_group": "P4_122", "property": "Bader charges", "method": {"name": "r²SCAN+U (U = 2.5 eV on Fe), with Bader's analysis of the density", "program": "our DFT code", "known_error": "In our tests on over 100 crystals, our DFT code's and VASP's mean charges of an element differed by 0.01 e in the median, and by about 0.3 e at most, in perchlorates, where our DFT code's match a calculation with all the electrons."}, "notes": ["Sites are numbered by element in the order of the structure's list, and are given only where an element's atoms differ by 0.05 e or more.", "A Bader charge is not an oxidation state: in a salt it's usually smaller, and in an alloy it also counts how the atoms share the space.", "Our own script averages the atoms' charges, and gives any maximum of the density on a bond between two like atoms of a non-metal or metalloid to those atoms.", "The remaining notes are on the crystal's structure and ground state.", "In our tests on oxides, the gap in r²SCAN with a U missed measured ones by 0.5 eV on average, and was about as often too wide as too narrow.", "r²SCAN+U can choose the wrong magnetic order, or give one to a crystal that really has none."], "structure": {"cell": {"a": 5.995, "c": 8.524}, "sites": [["Mg", "4c", 0.2539, 0.2539, 0.375], ["Fe", "4a", 0, 0.2465, 0], ["Rh", "4b", 0.5, 0.2437, 0], ["O", "8d", 0.0126, 0.2464, 0.7612], ["O", "8d", 0.249, 0.4767, 0.99]], "relaxed_in": "r²SCAN+U (U = 2.5 eV on Fe)", "starting_structure": "a calculated one from the Open Quantum Materials Database"}, "values": {"mean_charges_e": {"Mg": 1.75, "Fe": 1.91, "Rh": 1.35, "O": -1.25}, "charges_of_unlike_sites_e": {"O1": -1.3, "O2": -1.2}, "mean_basin_volumes_Å3": {"Mg": 5.4, "Fe": 7.5, "Rh": 11.8, "O": 13.0}}, "ground_state": {"method": "r²SCAN+U", "program": "our DFT code", "energy_above_hull_meV_per_atom": 6, "magnetic_order": "antiferromagnetic"}, "run_times": {"this_property": ["Our DFT code, r²SCAN+U single point with Bader charges (56 atoms, 96 k-points, spin-polarised): 2.0 min on 16 vCPUs (AMD EPYC)."]}}